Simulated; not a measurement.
{"formula": "YMnNi2", "space_group": "R-3m", "property": "Bader charges", "method": {"name": "r²SCAN, with Bader's analysis of the density", "program": "our DFT code", "known_error": "In our tests on over 100 crystals, our DFT code's and VASP's mean charges of an element differed by 0.01 e in the median, and by about 0.3 e at most, in perchlorates, where our DFT code's match a calculation with all the electrons."}, "notes": ["A Bader charge is not an oxidation state: in a salt it's usually smaller, and in an alloy it also counts how the atoms share the space.", "Our own script averages the atoms' charges, and gives any maximum of the density on a bond between two like atoms of a non-metal or metalloid to those atoms.", "Electrons between the atoms, as in an electride, count as an atom's unless the density has a maximum there.", "The remaining notes are on the crystal's structure and ground state.", "r²SCAN can give a metal moments that are too large, or that the real one lacks, and can choose the wrong order."], "caution": "The crystal's structure or ground state is in some doubt; see the notes after the results.", "values": {"mean_charges_e": {"Y": 1.67, "Mn": 0.28, "Ni": -0.98}, "mean_basin_volumes_Å3": {"Y": 15.9, "Mn": 15.1, "Ni": 18.0}}, "structure": {"cell": {"a": 4.111, "c": 13.73}, "sites": [["Y", "3a", 0, 0, 0], ["Mn", "3b", 0, 0, 0.5], ["Ni", "6c", 0, 0, 0.2007]], "relaxed_in": "r²SCAN", "starting_structure": "a calculated one from the Alexandria database"}, "ground_state": {"method": "r²SCAN", "program": "our DFT code", "energy_above_hull_meV_per_atom": 42, "magnetic_order": "antiferromagnetic"}, "notes_on_the_results": {"notes": ["The remaining notes are on the crystal's structure and ground state.", "In its magnetic order, a distortion strains the crystal by up to 0.8% and shifts atoms by up to 0.01 Å, which is averaged out in the structure that is given."]}, "run_times": {"this_property": ["Our DFT code, r²SCAN single point with Bader charges (8 atoms, 720 k-points, spin-polarised): 48 s on 16 vCPUs (Intel Xeon)."]}}